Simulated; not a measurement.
{"formula": "BaPtGa3", "space_group": "Cmcm", "property": "optical response and colour of a metal", "method": {"name": "r²SCAN", "program": "dft", "known_error": "In our tests on 21 metals, its reflectance near 633 nm missed the measured one by 4 percentage points in the median, but by 19 to 28 in copper, TiN and AuAl₂, and in an earlier test by 38 in VN."}, "notes": ["The spectrum is that of independent particles, without local fields or spin–orbit coupling. The free electrons' damping isn't calculated, but taken as 0.1 eV. The transitions between bands are smeared by 0.1 eV, and their lifetimes, which would smooth peaks and dips, are left out.", "A reflectance is a flat surface's at normal incidence, and the colour is that of its mirror reflection in daylight. They and ε are means over polarisations. The film is free-standing and has that mean ε, and the sunlight is AM1.5G. The sphere is far smaller than the wavelength, and a value for a range is a mean over photon energy.", "The lowest plasmon is taken as the first energy at which ε₁ rises through zero with an ε₂ under 2, or under 5 if that zero is sharp. The strongest peak of energy loss can lie far higher. Over 8 eV ε₁ often grazes zero, so the plasmon can be many eV wide, and another zero could have counted. Its energy hasn't been tested against measurement."], "values": {"unscreened_plasma_energy_of_free_electrons_eV": 3.97, "least_unscreened_plasma_energy_over_polarisations_eV": 3.37, "polarisation_of_plasmon_and_onset": "along c", "lowest_plasmon_eV": 11.82, "interband_onset_eV": null, "reflectance_percent": {"450 nm": 45, "550 nm": 55, "633 nm": 63, "650 nm": 64}, "permittivity_at_633_nm": {"ε1": -8.8, "ε2": 17}, "interband_ε2": {"0.5 eV": 88, "0.75 eV": 57, "1 eV": 36, "1.25 eV": 29, "1.5 eV": 23, "2 eV": 15, "3 eV": 10, "5 eV": 6.4}, "plasmonic_quality_−ε1/ε2_at_633_nm": 0.52, "colour_CIELAB": {"L*": 80, "a*": 1, "b*": 10, "C*": 10}, "sunlight_absorbed_by_an_opaque_piece_percent": 38, "daylight_through_a_10_nm_film_percent": 31, "width_of_hyperbolic_range_eV": 0.0, "absorption_of_a_small_sphere_in_water_um2_per_um3": {"400 to 700 nm": 21, "700 to 1350 nm": 5.0}, "mean_interband_ε2_from_800_to_2500_nm": 43}, "structure": {"cell": {"a": 6.499, "b": 10.626, "c": 6.272}, "sites": [["Ba", "4c", 0, 0.2561, 0.25], ["Pt", "4c", 0, 0.6112, 0.25], ["Ga", "4c", 0, 0.8534, 0.25], ["Ga", "8e", 0.2432, 0, 0]], "relaxed_in": "r²SCAN", "starting_structure": "a calculated one, made by putting other elements into a structure from the Materials Project or the Crystallography Open Database and relaxing it with the learned potential PET-OMat"}, "ground_state": {"method": "r²SCAN", "program": "dft", "energy_above_hull_meV_per_atom": 0, "magnetic_order": "none"}, "notes_on_the_results": {"notes": ["The free electrons' plasma energy is 3.97 eV (4.2 along a, 3.4 along b and 4.3 along c). The plasmon is given for light polarised along c, where the crystal conducts best. With the transitions between bands, the lowest plasmon lies at 11.82 eV, where that polarisation's ε₁ rises through zero and ε₂, with the free electrons' part, is 0.95.", "For light polarised along c, the ε₂ of the transitions between bands is already over 1 at 0.3 eV, the lowest energy that is looked at, so no onset is given. A clear window, in which it stays under 1 just above the plasmon, is looked for only where the plasmon lies under 5 eV.", "At 633 nm, depending on the polarisation, it reflects 67% along a, 62% along b and 62% along c, a contrast of 5 points.", "The absorption of a small sphere of it in water has no strong, clear peak between 0.5 and 5 eV, but rises to 83 μm² per μm³ by 5 eV. The sphere's plasmon needs ε₁ near −3.5 and a small ε₂.", "From 2.80 eV to 3.78 eV, ε₁ is negative for one polarisation and positive for another, and that is the widest of several such stretches. But to count as hyperbolic it has to be larger in size than ε₂ in both, and no such range is 0.05 eV wide. Within that stretch it comes nearest at 3.20 eV, where ε is −1.5 + 9.1i along a, 2.2 + 9.8i along b and −2.8 + 11i along c."]}, "run_times": {"this_property": ["r²SCAN single point with independent-particle optics (10 atoms, 300 k-points, 150-point k-mesh for the optics, 151 bands, k·p interpolation between the k-points): 1.8 min on 4 vCPUs (AMD EPYC)."]}}